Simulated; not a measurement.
{"formula": "C13H15NO4", "space_group": "P-1", "property": "spin–orbit splittings at the band edges", "method": {"name": "r²SCAN with spin–orbit coupling", "program": "dft", "known_error": "In our tests on 11 semiconductors with no atom heavier than tellurium, r²SCAN's split-off energies were typically 5% under the measured ones (in Carrier and Wei, arXiv:cond-mat/0403409), while its gaps are usually too narrow, and its spin splittings have had only one test against measurement (Sakano et al., arXiv:1205.3005)."}, "notes": ["The bands, and so the gap, were made self-consistent with spin–orbit coupling, with no atom moved.", "The crystal has an inversion, which with time reversal keeps every level twofold, so no band's spins are split.", "Coordinates of k are in the reciprocal axes of the conventional cell.", "The remaining notes are on the crystal's structure and ground state.", "In a crystal of molecules, the gap in r²SCAN+rVV10 was typically 35 to 45% narrower than by G₀W₀ in our tests."], "values": {"r²SCAN_gap_without_the_coupling_eV": 3.01, "r²SCAN_gap_with_the_coupling_eV": 3.01, "valence_top_at": "zone-boundary point k = (0.5, −0.5, 0)", "conduction_bottom_at": "Γ", "valence_spin_splitting_meV": 0, "valence_spin_splitting_coefficient_α_eV_Å": 0, "conduction_spin_splitting_meV": 0, "conduction_spin_splitting_coefficient_α_eV_Å": 0}, "structure": {"cell": {"a": 7.211, "b": 8.069, "c": 10.235, "alpha": 91.41, "beta": 101.76, "gamma": 95.85}, "sites": [["C", "2i", 0.0662, 0.2772, 0.3645], ["C", "2i", 0.1718, 0.1089, 0.739], ["C", "2i", 0.19, 0.456, 0.1612], ["C", "2i", 0.1894, 0.5308, 0.2853], ["C", "2i", 0.2152, 0.2653, 0.7872], ["C", "2i", 0.2406, 0.7028, 0.3091], ["C", "2i", 0.2452, 0.5542, 0.0625], ["C", "2i", 0.2523, 0.479, 0.933], ["C", "2i", 0.2863, 0.423, 0.7289], ["C", "2i", 0.2918, 0.8002, 0.2079], ["C", "2i", 0.2957, 0.7256, 0.0846], ["C", "2i", 0.3953, 0.0643, 0.1398], ["C", "2i", 0.4072, 0.7739, 0.5266], ["H", "2i", 0.0232, 0.2387, 0.456], ["H", "2i", 0.059, 0.7342, 0.7173], ["H", "2i", 0.1163, 0.0131, 0.7973], ["H", "2i", 0.1471, 0.3245, 0.1401], ["H", "2i", 0.1727, 0.2001, 0.3411], ["H", "2i", 0.1859, 0.0761, 0.6386], ["H", "2i", 0.1878, 0.4541, 0.6387], ["H", "2i", 0.2831, 0.0597, 0.0497], ["H", "2i", 0.3372, 0.7961, 0.005], ["H", "2i", 0.3813, 0.8262, 0.6193], ["H", "2i", 0.4246, 0.4144, 0.7021], ["H", "2i", 0.4276, 0.1918, 0.1811], ["H", "2i", 0.4434, 0.6461, 0.5407], ["H", "2i", 0.4758, 0.1493, 0.5034], ["H", "2i", 0.4758, 0.9784, 0.884], ["O", "2i", 0.1421, 0.4483, 0.3894], ["O", "2i", 0.1968, 0.3101, 0.9152], ["O", "2i", 0.2343, 0.7764, 0.4291], ["O", "2i", 0.335, 0.9651, 0.2398], ["N", "2i", 0.3041, 0.5518, 0.835]], "relaxed_in": "r²SCAN+rVV10", "starting_structure": "a measured one from the Crystallography Open Database"}, "ground_state": {"method": "r²SCAN+rVV10", "program": "dft", "energy_above_hull_meV_per_atom": 271, "magnetic_order": "none"}, "notes_on_the_results": {"notes": ["Without the coupling, neither edge is a threefold level that lies clear of the other bands, so no split-off energy is given.", "The remaining notes are on the crystal's structure and ground state.", "Its volume ends 6% smaller than in the measured structure from which it began. The calculation leaves out thermal and zero-point expansion."]}, "run_times": {"this_property": ["r²SCAN single point, 2 runs (66 atoms): 6 s (18 k-points) and 34 s (75 k-points) on 16 vCPUs (Intel Xeon).", "r²SCAN single point with band energies, 2 runs (66 atoms, 18 k-points): 11 s (bands at 60 k-points) and 14 s (bands at 81 k-points) on 16 vCPUs (AMD EPYC).", "r²SCAN+SOC single point with band energies (66 atoms, 18 k-points, with a search for the band edges over many further k-points): 17 s on 16 vCPUs (AMD EPYC).", "Together these used 22 vCPU-minutes."]}}